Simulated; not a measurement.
{"series": "added Cl (1/12 for each (1×1) cell), on bare close-packed faces of the class: metal", "what_changes": "the material, and with it the slab's cell and thickness", "about": "These values are gathered from the members' own records, and the series may have further members that aren't given here. A pair of members is compared in the methods that have both. The methods disagree on it if two put it in opposite orders, each by more than any stated margin, and it's otherwise too close to tell if one is within that margin. Signs are counted likewise. A percentage is null where the mean size is within the margin. Agreement between methods doesn't show that they're right.", "quantities": [{"quantity": "the mean energy of 1/2 Cl₂(g) → Cl(surface), in eV", "methods_and_checks": [{"for": ["bare Ag(111), at 1.2 per nm²", "bare Al(111), at 1.2 per nm²", "bare Au(111), at 1.1 per nm²", "bare Cu(111), at 1.5 per nm²", "bare Ir(111), at 1.3 per nm²", "bare Pd(111), at 1.3 per nm²", "bare Pt(111), at 1.2 per nm²", "bare Rh(111), at 1.3 per nm²", "bare Ru(0001), at 1.3 per nm²", "bare Ti(0001), at 1.1 per nm²"], "about": "r²SCAN+rVV10, on the lowest structures that a search on learned potentials and DFT's relaxations found. A mean or a change counts from the starting surface. RPBE and rev-vdW-DF2 are single points on the r²SCAN+rVV10 structures and lattice, and of those only rev-vdW-DF2 has dispersion. The cell keeps the untreated lattice, so a modified layer can be strained. Energies have no zero-point, thermal or spin–orbit terms, and none is a barrier. Against measurements, r²SCAN+rVV10 overbound atoms on metals by a mean 12% of their bonds (28% for halogens), where RPBE erred by 5%, and its shifts of levels were off by 38%. Both missed our marks."}, {"for": ["bare Co(0001), at 1.6 per nm²", "bare Ni(111), at 1.6 per nm²"], "about": "r²SCAN+rVV10, on the lowest structures that a search on learned potentials and DFT's relaxations found. A mean or a change counts from the starting surface. The cell keeps the untreated lattice, so a modified layer can be strained. Energies have no zero-point, thermal or spin–orbit terms, and none is a barrier. Against measurements, r²SCAN+rVV10 overbound atoms on metals by a mean 12% of their bonds (28% for halogens), where RPBE erred by 5%, and its shifts of levels were off by 38%. Both missed our marks."}], "members": [{"member": "bare Ag(111), at 1.2 per nm²", "note": "The added atoms lie on the surface, and break none of its back bonds.", "r²SCAN+rVV10": -2.04, "RPBE": -1.18, "rev-vdW-DF2": -1.65}, {"member": "bare Al(111), at 1.2 per nm²", "note": "The added atoms lie on the surface, and break none of its back bonds.", "r²SCAN+rVV10": -2.23, "RPBE": -1.87, "rev-vdW-DF2": -2.14}, {"member": "bare Au(111), at 1.1 per nm²", "note": "The added atoms lie on the surface, and break none of its back bonds.", "r²SCAN+rVV10": -1.34, "RPBE": -0.55, "rev-vdW-DF2": -1.05}, {"member": "bare Co(0001), at 1.6 per nm²", "note": "The added atoms lie on the surface, and break none of its back bonds.", "r²SCAN+rVV10": -2.69, "RPBE": -1.9, "rev-vdW-DF2": -2.36}, {"member": "bare Cu(111), at 1.5 per nm²", "note": "The added atoms lie on the surface, and break none of its back bonds.", "r²SCAN+rVV10": -2.3, "RPBE": -1.46, "rev-vdW-DF2": -1.91}, {"member": "bare Ir(111), at 1.3 per nm²", "note": "The added atoms lie on the surface, and break none of its back bonds.", "r²SCAN+rVV10": -2.07, "RPBE": -1.25, "rev-vdW-DF2": -1.78}, {"member": "bare Ni(111), at 1.6 per nm²", "note": "The added atoms lie on the surface, and break none of its back bonds.", "r²SCAN+rVV10": -2.56, "RPBE": -1.7, "rev-vdW-DF2": -2.19}, {"member": "bare Pd(111), at 1.3 per nm²", "note": "The added atoms lie on the surface, and break none of its back bonds. Its own record lists a doubt.", "r²SCAN+rVV10": -2.13, "RPBE": -1.31, "rev-vdW-DF2": -1.85}, {"member": "bare Pt(111), at 1.2 per nm²", "note": "The added atoms lie on the surface, and break none of its back bonds. Its own record lists a doubt.", "r²SCAN+rVV10": -1.68, "RPBE": -0.89, "rev-vdW-DF2": -1.45}, {"member": "bare Rh(111), at 1.3 per nm²", "note": "The added atoms lie on the surface, and break none of its back bonds. Its own record lists a doubt.", "r²SCAN+rVV10": -2.44, "RPBE": -1.64, "rev-vdW-DF2": -2.18}, {"member": "bare Ru(0001), at 1.3 per nm²", "note": "The added atoms lie on the surface, and break none of its back bonds.", "r²SCAN+rVV10": -2.82, "RPBE": -2.04, "rev-vdW-DF2": -2.55}, {"member": "bare Ti(0001), at 1.1 per nm²", "note": "The added atoms lie on the surface, and break none of its back bonds. Its own record lists a doubt.", "r²SCAN+rVV10": -3.96, "RPBE": -3.29, "rev-vdW-DF2": -3.74}], "agreement": {"margin": 0.03, "RPBE against r²SCAN+rVV10": {"on_each_member's_sign": {"agree": 12, "disagree": 0}, "on_each_pair's_order": {"agree": 61, "disagree": 3, "too_close_to_tell": 2}, "mean_difference": 0.765, "mean_absolute_difference_as_percent_of_the_mean_size": 32.5, "mean_absolute_difference_in_changes_between_members_as_percent_of_their_mean_size": 16.7}, "rev-vdW-DF2 against r²SCAN+rVV10": {"on_each_member's_sign": {"agree": 12, "disagree": 0}, "on_each_pair's_order": {"agree": 63, "disagree": 1, "too_close_to_tell": 2}, "mean_difference": 0.284, "mean_absolute_difference_as_percent_of_the_mean_size": 12.1, "mean_absolute_difference_in_changes_between_members_as_percent_of_their_mean_size": 13.2}}}, {"quantity": "the change of the work function, in eV", "methods_and_checks": [{"for": ["bare Ag(111), at 1.2 per nm²", "bare Al(111), at 1.2 per nm²", "bare Au(111), at 1.1 per nm²", "bare Cu(111), at 1.5 per nm²", "bare Ir(111), at 1.3 per nm²", "bare Pd(111), at 1.3 per nm²", "bare Pt(111), at 1.2 per nm²", "bare Rh(111), at 1.3 per nm²", "bare Ru(0001), at 1.3 per nm²", "bare Ti(0001), at 1.1 per nm²"], "about": "r²SCAN+rVV10, on the lowest structures that a search on learned potentials and DFT's relaxations found. A mean or a change counts from the starting surface. RPBE and rev-vdW-DF2 are single points on the r²SCAN+rVV10 structures and lattice, and of those only rev-vdW-DF2 has dispersion. The cell keeps the untreated lattice, so a modified layer can be strained. Energies have no zero-point, thermal or spin–orbit terms, and none is a barrier. Against measurements, r²SCAN+rVV10 overbound atoms on metals by a mean 12% of their bonds (28% for halogens), where RPBE erred by 5%, and its shifts of levels were off by 38%. Both missed our marks."}, {"for": ["bare Co(0001), at 1.6 per nm²", "bare Ni(111), at 1.6 per nm²"], "about": "r²SCAN+rVV10, on the lowest structures that a search on learned potentials and DFT's relaxations found. A mean or a change counts from the starting surface. The cell keeps the untreated lattice, so a modified layer can be strained. Energies have no zero-point, thermal or spin–orbit terms, and none is a barrier. Against measurements, r²SCAN+rVV10 overbound atoms on metals by a mean 12% of their bonds (28% for halogens), where RPBE erred by 5%, and its shifts of levels were off by 38%. Both missed our marks."}], "members": [{"member": "bare Ag(111), at 1.2 per nm²", "r²SCAN+rVV10": 0.37, "RPBE": 0.38, "rev-vdW-DF2": 0.35}, {"member": "bare Al(111), at 1.2 per nm²", "r²SCAN+rVV10": 0.63, "RPBE": 0.63, "rev-vdW-DF2": 0.62}, {"member": "bare Au(111), at 1.1 per nm²", "r²SCAN+rVV10": 0.17, "RPBE": 0.17, "rev-vdW-DF2": 0.14}, {"member": "bare Co(0001), at 1.6 per nm²", "r²SCAN+rVV10": -0.02, "RPBE": -0.02, "rev-vdW-DF2": -0.04}, {"member": "bare Cu(111), at 1.5 per nm²", "r²SCAN+rVV10": 0.07, "RPBE": 0.09, "rev-vdW-DF2": 0.08}, {"member": "bare Ir(111), at 1.3 per nm²", "r²SCAN+rVV10": -0.26, "RPBE": -0.26, "rev-vdW-DF2": -0.28}, {"member": "bare Ni(111), at 1.6 per nm²", "r²SCAN+rVV10": 0.03, "RPBE": -0.02, "rev-vdW-DF2": -0.05}, {"member": "bare Pd(111), at 1.3 per nm²", "note": "Its own record lists a doubt.", "r²SCAN+rVV10": 0.12, "RPBE": 0.1, "rev-vdW-DF2": 0.05}, {"member": "bare Pt(111), at 1.2 per nm²", "note": "Its own record lists a doubt.", "r²SCAN+rVV10": -0.18, "RPBE": -0.18, "rev-vdW-DF2": -0.22}, {"member": "bare Rh(111), at 1.3 per nm²", "note": "Its own record lists a doubt.", "r²SCAN+rVV10": -0.03, "RPBE": -0.05, "rev-vdW-DF2": -0.09}, {"member": "bare Ru(0001), at 1.3 per nm²", "r²SCAN+rVV10": -0.05, "RPBE": -0.04, "rev-vdW-DF2": -0.07}, {"member": "bare Ti(0001), at 1.1 per nm²", "note": "Its own record lists a doubt.", "r²SCAN+rVV10": -0.02, "RPBE": -0.04, "rev-vdW-DF2": -0.09}], "agreement": {"margin": 0.03, "RPBE against r²SCAN+rVV10": {"on_each_member's_sign": {"agree": 8, "disagree": 0, "too_close_to_tell": 4}, "on_each_pair's_order": {"agree": 55, "disagree": 0, "too_close_to_tell": 11}, "mean_difference": -0.00583, "mean_absolute_difference_as_percent_of_the_mean_size": 7.7, "mean_absolute_difference_in_changes_between_members_as_percent_of_their_mean_size": 7.8}, "rev-vdW-DF2 against r²SCAN+rVV10": {"on_each_member's_sign": {"agree": 8, "disagree": 0, "too_close_to_tell": 4}, "on_each_pair's_order": {"agree": 57, "disagree": 0, "too_close_to_tell": 9}, "mean_difference": -0.0358, "mean_absolute_difference_as_percent_of_the_mean_size": 23.1, "mean_absolute_difference_in_changes_between_members_as_percent_of_their_mean_size": 12.4}}}]}